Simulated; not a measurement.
{"formula": "ThPt2", "space_group": "I4/mmm", "property": "relaxed structure and formation energy", "method": {"name": "r²SCAN", "program": "our DFT code", "known_error": "On alloys and other crystals with few anions or none in our tests, it missed measured formation enthalpies by 0.05 eV per atom and volumes by 1.5% on average. Its competing phases and elements may have used one too. Put on one zero, their energies agreed within 0.13 meV per atom in nine of ten, but about one magnetic run in fifty ended in another state."}, "notes": ["A learned potential took the relaxation's first steps, and DFT finished it. No distortion of lower symmetry was looked for, except any that an order of spins or orbitals brings, so the crystal may be unstable against one.", "The values with spin–orbit coupling rest on a further run, with no atom moved. All the others leave it out. In our tests on ThN and ThTe, the coupling raised the formation energy by 0.01 eV per atom in our DFT code, but by 0.06 and 0.03 in VASP.", "The hull is built from a list of measured and predicted phases of these elements, in the same method. Most of those were relaxed by a learned potential and then loosely by DFT, which in a few left the potential's cell as it was.", "In our tests the cohesive energies of 22 transition metals missed by 0.4 eV per atom on average, and a compound carries its elements' errors in proportion.", "In our tests the cohesive energies of Th to Cm missed by up to 1 eV per atom.", "The states at the Fermi level are averaged over about 0.1 eV.", "A label such as Pt1 counts that element's sites, in the structure's order.", "The formation energy is relative to fcc Th and fcc Pt.", "Thorium has no stable isotope, so this crystal is radioactive."], "caution": "Some of these results are doubtful; see the notes after them.", "structure": {"cell": {"a": 4.176, "c": 14.489}, "sites": [["Th", "4e", 0, 0, 0.156], ["Pt", "4c", 0, 0.5, 0], ["Pt", "4e", 0, 0, 0.364]], "relaxed_in": "r²SCAN", "before_relaxation": {"source": "a calculated one from the Materials Project", "space_group": "I4/mmm", "cell": {"a": 4.188, "c": 14.426}, "sites": [["Th", "4e", 0, 0, 0.1564], ["Pt", "4c", 0, 0.5, 0], ["Pt", "4e", 0, 0, 0.3644]]}}, "values": {"formation_energy_eV_per_atom": -1.327, "energy_above_hull_meV_per_atom": 0, "cohesive_energy_eV_per_atom": 7.09, "band_gap_eV": 0.0, "states_at_fermi_level_per_eV_per_atom": 0.29, "unenhanced_sommerfeld_coefficient_mJ_per_K2_per_mol_of_atoms": 0.69, "density_g_per_cm3": 16.35, "volume_Å3_per_atom": 21.06, "magnetic_order": "none", "formation_energy_with_spin_orbit_eV_per_atom": -1.301, "band_gap_with_spin_orbit_eV": 0.0, "states_at_fermi_level_with_spin_orbit_per_eV_per_atom": 0.31, "dimensions_of_bonding": 3, "is_polar": false, "nearest_neighbours_Å": {"Pt–Pt": 2.87, "Th–Pt": 2.97}, "neighbours": {"Th": "9 Pt (4 at 2.97, 1 at 3.01 and 4 at 3.08 Å) and 4 Th at 4.02 Å", "Pt1": "8 Pt (4 at 2.87 and 4 at 2.95 Å) and 4 Th at 3.08 Å [cuboctahedron]", "Pt2": "4 Pt at 2.87 Å and 5 Th (4 at 2.97 and 1 at 3.01 Å)"}, "lowest_mixture_of_other_formulas": [{"formula": "Th3Pt5", "space_group": "P-62m", "share_of_atoms": 0.667, "formation_energy_eV_per_atom": -1.318, "structure_is_from": "the Materials Project"}, {"formula": "ThPt3", "space_group": "P6_3/mmc", "share_of_atoms": 0.333, "formation_energy_eV_per_atom": -1.154, "structure_is_by_analogy": true}], "energy_above_that_mixture_meV_per_atom": -63}, "measured": ["Measured: band gap 0 eV (metallic, no gap)."], "notes_on_the_results": {"notes": ["Learned potentials relaxed some other structures of this formula and put them higher, and DFT didn't calculate them, so one may still be lower. The nearest is in space group Cmcm, and is estimated to lie about 40 meV per atom higher.", "The relaxed crystal is itself among the listed phases, one from the Materials Project, and the Materials Project or the COD lists a sample in its space group.", "No lower state came from starting with parallel spins."]}, "run_times": {"relaxation_and_ground_state": ["Our DFT code, r²SCAN single point, 5 runs (6 atoms): from 5 s (243 k-points, light settings) to 11 s (243 k-points, spin-polarised, light settings) on 4 vCPUs, summing to 35 s.", "Our DFT code, r²SCAN relaxation (6 atoms, 400 k-points, 5 steps): 10 s on 4 vCPUs (Intel Xeon 6975P-C).", "Our DFT code, r²SCAN relaxation (6 atoms, 800 k-points, 6 steps): 8 s on 16 vCPUs (AMD EPYC).", "Our DFT code, r²SCAN single point with band energies (6 atoms, 400 k-points, bands at 172 k-points): 11 s on 4 vCPUs (AMD EPYC).", "Our DFT code, r²SCAN single point with density of states (6 atoms, 147 k-points, 1,176-point k-mesh for the density of states): 6 s on 4 vCPUs (AMD EPYC 9R45).", "Our DFT code, r²SCAN+SOC single point with density of states (6 atoms, 147 k-points, 1,176-point k-mesh for the density of states): 13 s on 16 vCPUs (AMD EPYC).", "Together these used 9.7 vCPU-minutes."]}}